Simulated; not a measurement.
{"formula": "LaAg2BiO2S2", "space_group": "P4mm", "property": "Raman spectrum", "method": {"name": "harmonic modes at Γ, from force constants, Born charges and Raman tensors by perturbation theory in r²SCAN, with Placzek's formula for a powder's areas at 532 nm and 300 K, off resonance", "program": "The DFT code, with our own scripts for the modes, their symmetries and their areas", "known_error": "In our tests on 40 insulators, half of 110 measured Raman lines were met within 1.4%, and nine in ten within 7%; the line of largest area was the one that is measured strongest in 8 of 10 crystals (whose spectra we took from memory), and no efficiency was set against a measured one."}, "notes": ["Strongest means of largest area. Widths aren't calculated, and a narrow line may stand taller.", "Only a few kinds of bond are examined in naming a mode's motion, so it may also stretch others.", "The vibrations are calculated without spin–orbit coupling, which can shift them with such heavy atoms.", "Stability away from Γ wasn't calculated.", "The remaining notes are on the crystal's structure and ground state.", "r²SCAN puts Cu's and Ag's filled d levels too high, so such a compound's gap is typically 0.6 to 1.1 eV too narrow, and can close.", "With spin–orbit coupling a gap in r²SCAN is usually too narrow, so it needn't be nearer the real one than the gap without."], "caution": "Some of these results are doubtful; see the notes after them.", "structure": {"cell": {"a": 4.009, "c": 9.15}, "sites": [["Ag", "2c", 0.5, 0, 0], ["La", "1a", 0, 0, 0.3606], ["Bi", "1b", 0.5, 0.5, 0.6311], ["O", "2c", 0.5, 0, 0.5055], ["S", "1a", 0, 0, 0.8138], ["S", "1b", 0.5, 0.5, 0.2036]], "relaxed_in": "r²SCAN", "starting_structure": "a calculated one from the Open Quantum Materials Database"}, "values": {"lines_allowed_by_symmetry": 14, "strongest_line_cm-1": 110, "strongest_line_percent_of_area": 27, "strongest_line_efficiency_1e-9_per_cm_per_sr": 1800, "total_efficiency_1e-9_per_cm_per_sr": 6600, "lines": [{"frequency_cm-1": 26, "symmetry": "E", "area_percent_of_strongest": null, "kinetic_energy_and_motion": "Ag 59%, Bi 33%"}, {"frequency_cm-1": 49, "symmetry": "E", "area_percent_of_strongest": null, "kinetic_energy_and_motion": "S 39%, Bi 27%, La 20%"}, {"frequency_cm-1": 54, "symmetry": "B1", "area_percent_of_strongest": 59, "kinetic_energy_and_motion": "Ag 100%"}, {"frequency_cm-1": 84, "symmetry": "A1", "area_percent_of_strongest": 20, "kinetic_energy_and_motion": "Ag 52%, Bi 27%"}, {"frequency_cm-1": 110, "symmetry": "E", "area_percent_of_strongest": 100, "kinetic_energy_and_motion": "Ag 41%, S 29%, La 24%"}, {"frequency_cm-1": 132, "symmetry": "E", "area_percent_of_strongest": 5, "kinetic_energy_and_motion": "Ag 40%, S 36%, La 22%"}, {"frequency_cm-1": 167, "symmetry": "A1", "area_percent_of_strongest": "<1", "kinetic_energy_and_motion": "La 52%, Bi 37%"}, {"frequency_cm-1": 177, "symmetry": "E", "area_percent_of_strongest": 84, "kinetic_energy_and_motion": "S 78%, Ag 19%"}, {"frequency_cm-1": 181, "symmetry": "A1", "area_percent_of_strongest": 3, "kinetic_energy_and_motion": "S 73%"}, {"frequency_cm-1": 262, "symmetry": "A1", "area_percent_of_strongest": 36, "kinetic_energy_and_motion": "S 96%"}, {"frequency_cm-1": 269, "symmetry": "E", "area_percent_of_strongest": 14, "kinetic_energy_and_motion": "O 88%; stretches Bi–O"}, {"frequency_cm-1": 341, "symmetry": "B1", "area_percent_of_strongest": 35, "kinetic_energy_and_motion": "O 100%; stretches La–O and Bi–O"}, {"frequency_cm-1": 420, "symmetry": "E", "area_percent_of_strongest": 4, "kinetic_energy_and_motion": "O 99%; stretches La–O"}, {"frequency_cm-1": 452, "symmetry": "A1", "area_percent_of_strongest": 6, "kinetic_energy_and_motion": "O 89%; stretches La–O and Bi–O"}], "optical_modes_by_where_symmetry_allows_them": {"Raman": "2B1", "Raman and infrared": "5A1 + 7E"}, "mean_electronic_permittivity": 7.83}, "ground_state": {"method": "r²SCAN", "program": "dft", "energy_above_hull_meV_per_atom": 48, "magnetic_order": "none"}, "notes_on_the_results": {"notes": ["Its lines under 50 cm⁻¹ aren't counted among the strongest, in the shares or in the efficiencies. They lie close to the laser's own line, and their areas go nearly as the inverse square of an unsure frequency. As calculated, and in percent of the strongest line above 50 cm⁻¹, those areas are 197 at 26 and 753 at 49 cm⁻¹.", "The line at 177 cm⁻¹ is 84% as strong as the strongest, so a small error could make them change places.", "For the three strongest lines above 50 cm⁻¹, the sites with at least 15% of the kinetic energy are: Ag (41%), S1 (29%) and La (24%) in the E line at 110 cm⁻¹; S2 (45%), S1 (33%) and Ag (19%) in the E line at 177 cm⁻¹; Ag (100%) in the B1 line at 54 cm⁻¹. An element's sites are numbered in the structure's order.", "With a least direct gap of only 1.12 eV in r²SCAN, the Raman strengths are rough, and in our test a gap of 1.2 eV gave ZnO the wrong strongest line. They grow fast as a gap narrows, so any error in the gap shows in them, and a laser of 2.33 eV that is near the real gap, or above it, gives other strengths, by resonance.", "Polar modes are given at their transverse frequencies, with only the Raman area that is scattered within about 15 cm⁻¹ of those. Their longitudinal and oblique waves scatter at other frequencies, up to 516 cm⁻¹, and are left out of the lines, the total and the shares."]}, "run_times": {"this_property": ["r²SCAN DFPT Γ-point phonons, permittivity and Born charges with their ground state (8 atoms, 144 k-points, further k-points of its own for the field's response): 69 s on 16 vCPUs (Intel Xeon).", "r²SCAN DFPT Γ-point phonons with their ground state (8 atoms, 576 k-points): 70 s on 16 vCPUs (Intel Xeon).", "r²SCAN DFPT Raman tensors and χ⁽²⁾ with their ground state (8 atoms, 108 k-points, 864-point k-mesh for the density and further k-points of its own for the field's response): 11 min on 16 vCPUs (Intel Xeon).", "Together these used 3.4 vCPU-hours."]}}